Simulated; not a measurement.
{"material": "amorphous Sn₈₀Al₂₀ oxide", "nominal_atomic_percent": {"Al": 6.9, "O": 65.52, "Sn": 27.59}, "how_its_cells_were_made": "The learned potential PET-MAD-S 1.6 cooled 6 melts of about 100 atoms (starting temperature 3300 to 3600 K) at 73 to 80 K/ps, with its pressure corrected to DFT's, to 45% of their starting temperature, and then to 300 K in a few ps. VASP, in r²SCAN+rVV10 without spin, then relaxed each glass's atoms and volume at 0 K. Springs kept the hot anions from pairing. So fast a quench leaves more disorder than a real glass has, and the composition may really crystallise or unmix.", "cell": "Number 5 of 6. One cell's values scatter about the glass's.", "atoms_in_the_cell": {"Al": 6, "O": 65, "Sn": 28}, "structure": {"method": "A learned potential's quench, last relaxed in r²SCAN+rVV10 by our DFT code.", "cubic_cell_side_angstrom": 10.755, "positions_angstrom": {"Al": [[10.07, 6.86, 2.43], [8.63, 10.06, 8.78], [2.21, 0.61, 0.9], [3.48, 10.39, 9.45], [6.92, 1.51, 10.14], [9.34, 4.07, 9.67]], "O": [[2.02, 9.02, 5.58], [7.34, 9.35, 7.79], [0.74, 0.52, 10.44], [8.42, 3.95, 8.03], [10.71, 7.77, 3.77], [1.52, 3.26, 4.7], [4.42, 2.01, 4.35], [3.57, 0.95, 2.13], [9.31, 0.74, 1.27], [2.89, 9.7, 0.19], [4.93, 9.86, 8.74], [5.69, 5.53, 1.2], [10.66, 3.06, 8.82], [9.41, 5.11, 4.73], [3.34, 1.26, 10.21], [6.2, 10.11, 3.11], [1.42, 2.24, 1.65], [10.61, 4.07, 0.42], [6.65, 1.41, 8.35], [5.74, 3.02, 10.21], [6.8, 4.78, 3.76], [10.08, 2.55, 3.42], [8.13, 5.38, 10.41], [8.26, 2.73, 10.43], [4.3, 1.41, 6.98], [10.45, 5.56, 9.2], [4.61, 4.18, 7.89], [6.21, 6.47, 8.6], [3.05, 8.73, 3.12], [1.03, 10.15, 1.95], [4.5, 9.84, 5.72], [2.24, 10.49, 8.2], [7.64, 8.08, 10.57], [5.43, 8.42, 1.09], [0.99, 1.07, 6.6], [5.2, 6.9, 3.7], [0.33, 5.34, 2.67], [2.35, 6.11, 7.83], [7.3, 5.97, 5.99], [9.39, 2.63, 5.78], [3.07, 4.2, 2.48], [5.58, 3.19, 2.18], [4.13, 7.06, 10.04], [2.16, 6.68, 1.27], [6.12, 0.8, 0.87], [2.58, 4.37, 10.18], [4.23, 4.62, 5.06], [8.83, 7.04, 7.83], [2.31, 2.76, 8.14], [7.75, 10.64, 10.16], [1.89, 0.62, 4.3], [0.34, 5.0, 6.62], [10.33, 7.66, 0.84], [8.34, 6.67, 2.45], [7.47, 1.53, 3.55], [4.86, 7.38, 6.58], [7.35, 0.42, 5.96], [8.45, 3.69, 2.07], [9.89, 9.09, 9.54], [8.6, 9.38, 2.26], [2.42, 6.4, 4.6], [10.04, 10.52, 4.5], [6.89, 3.11, 5.9], [9.45, 0.71, 8.09], [7.5, 8.45, 5.08]], "Sn": [[0.75, 1.25, 8.58], [1.3, 4.54, 8.4], [2.75, 0.05, 6.25], [4.86, 4.89, 3.18], [9.11, 5.31, 6.76], [4.23, 6.23, 8.15], [6.96, 4.01, 0.83], [1.07, 9.36, 3.8], [8.13, 2.06, 7.17], [0.87, 5.23, 4.64], [3.43, 8.11, 1.19], [10.22, 9.83, 0.74], [5.54, 1.25, 2.76], [3.73, 7.88, 4.9], [6.07, 6.92, 10.58], [10.03, 2.49, 1.45], [4.92, 3.14, 6.08], [9.33, 7.1, 9.89], [6.97, 7.59, 7.05], [1.64, 4.79, 1.16], [2.68, 2.33, 3.3], [7.28, 6.71, 4.04], [6.99, 9.73, 1.12], [0.13, 1.6, 4.93], [3.9, 2.98, 9.41], [8.0, 10.31, 4.15], [8.23, 3.36, 4.08], [5.79, 10.65, 7.16]]}}, "density": {"method": "The volume that VASP's r²SCAN+rVV10 gave after the learned potential's quench.", "known_error": "It was 4% from the measured density (root mean square) in 45 oxide glasses and dense films.", "g_per_cm3": 6.04}, "thermal_conductivity": {"method": "Calculated by the harmonic theory of Allen and Feldman, in r²SCAN+rVV10 without spin, by our plane-wave PAW DFT code. That relaxed the cell's atoms again at its volume, to 0.003 eV/Å, and found its force constants by perturbation theory, at 500 eV and Γ. They were interpolated to 4×4×4 wavevectors, with the long-ranged forces of the Born charges. A mode's diffusivity sums its couplings to the others by the heat flux, and we gave that sum's delta function a Gaussian's standard deviation of 1.2 meV, which is four spacings of the lower half of the modes. The modes have Bose–Einstein statistics, and the structure is frozen at every temperature. Anharmonicity, the long free paths of sound waves, any electrons' heat and a film's interfaces are left out.", "known_error": "It usually reads low, and it failed its check on films. For about 55 bulk oxide glasses at room temperature, it gave a median 0.8 of the measured value, and 0.65 to 1.1 for eight in ten. About a quarter of those were measured as diffusivities, which we multiplied by our own heat capacities. For 19 oxide and nitride films the median was 0.8 too, but that range was 0.5 to 1.6, and it predicted the changes between one laboratory's films no better than assuming none. In–Zn and In–Ga–Zn oxides read 0.45 to 0.75, and no oxide of Hf or Zr could be checked. Other temperatures are nearly unchecked, and the cold values can be much lower still, as Si₃N₄'s was at 100 K.", "at_300_k_w_per_m_k": 0.769, "along_x_y_and_z_at_300_k_w_per_m_k": [0.792, 0.723, 0.792], "by_temperature_w_per_m_k": {"100 K": 0.396, "150 K": 0.539, "200 K": 0.642, "250 K": 0.716, "300 K": 0.769, "400 K": 0.835, "500 K": 0.871, "600 K": 0.893}}, "dielectric_response": {"method": "Perturbation theory in r²SCAN+rVV10 by our DFT code, on a shifted 2×2×2 mesh, with the ions' part from the harmonic modes at Γ. One soft mode can dominate that part in a cell.", "known_error": "These weren't themselves checked against measurements. In 356 oxide cells both constants were a median 2% above those of a method in VASP, whose static constant erred by about 25% against measured oxides. That one was 1.6 to 1.8 times too high for five of nine films with much La or Zr, and only 0.4 to 0.6 of the four highest measured constants, those of Nb₂O₅, SrTa₂O₆, LaLuO₃ and a bismuth borate.", "electronic_dielectric_constant": 4.05, "static_dielectric_constant": 14.0, "mean_born_charges_e": {"Al": 2.98, "O": -2.03, "Sn": 4.08}}, "run_times": ["r²SCAN+rVV10 relaxation, perturbation theory with a field and Allen–Feldman sums in our DFT code (99 atoms): 641 s on 16 vCPUs (AMD EPYC)."]}